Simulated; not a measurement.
{"formula": "MnIr4Ga3", "space_group": "I4/mmm", "property": "magnetic moments under pressure", "method": {"name": "r²SCAN, from cells of slightly less and more volume with the shape and atoms relaxed, at 0 K", "program": "dft", "known_error": "In our tests of r²SCAN on three strongly magnetic metals, the net moment's fall with pressure was within 12% of the measured one in two of them, but three times too small in YFe₂, and in 29 crystals whose d ln m/d ln V was 1 or more, another meta-GGA found no magnetic order in half, and typically differed by a factor of two in the rest."}, "notes": ["The values leave out spin–orbit coupling.", "The remaining notes are on the crystal's structure and ground state.", "r²SCAN can give a metal moments that are too large, or that the real one lacks, and can choose the wrong order."], "structure": {"cell": {"a": 4.275, "c": 12.13}, "sites": [["Mn", "2a", 0, 0, 0], ["Ir", "8g", 0, 0.5, 0.1273], ["Ga", "2b", 0, 0, 0.5], ["Ga", "4e", 0, 0, 0.2475]], "relaxed_in": "r²SCAN", "starting_structure": "a guess, made by putting other elements into another crystal's structure, and relaxing or resizing it with learned potentials"}, "values": {"log_moment_slope_with_log_volume": 0.33, "hydrostatic_bulk_modulus_GPa": 241}, "ground_state": {"method": "r²SCAN", "program": "dft", "energy_above_hull_meV_per_atom": 0, "magnetic_order": "ferromagnetic"}, "notes_on_the_results": {"notes": ["With 2% less and more volume (steps of 0.02 in ln V), and the shape and atoms relaxed, in the same magnetic order, the pressure changes by +5.06 and −4.58 GPa, which is a bulk modulus of 241 GPa. Each 1% of volume changes a by 0.32% and c by 0.35%.", "The integral of the spin density's size, which is 0.62 μB per atom, changes by −0.66% when squeezed and by +0.68% when stretched, so d ln m/d ln V is 0.33. The net moment changes by −0.020 and +0.023 μB per formula unit."]}, "run_times": {"this_property": ["r²SCAN relaxation in a fixed cell, 5 runs (8 atoms, 800 k-points, spin-polarised): from 14 s (1 step) to 30 s (4 steps) on 16 vCPUs (Intel Xeon), summing to 1.7 min."]}}